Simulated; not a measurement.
{"formula": "KGdNiO3", "space_group": "Cmcm", "property": "orbital make-up of the electronic states", "method": {"name": "r²SCAN+U (U = 2.4 eV on Ni), with Löwdin's projections of the states", "program": "our DFT code", "known_error": "In our tests on eleven compounds of Cr to Ni, VASP's U, which acts on other orbitals than our DFT code's, gave the d states 1 to 9 points more of the valence edge, in one made the lowest empty state another band's, and moved the d states' centre up by up to 0.4 eV and the anion's p down by up to 0.6 in the five where those were compared, while another choice of orbitals often changes a share by 10 to 60% of itself."}, "notes": ["Our DFT code projects the states on free atoms' orbitals, made orthogonal by Löwdin's method, and our own script averages over energy, so counts and shares are approximate.", "A shell's centre is the mean energy of the middle 80% of its filled states, over all its element's atoms, and its marks are the means around their 10% and 90% points. Its count includes its share of the bonds, so a formally empty shell has one too.", "What a shell has below the lowest energy that is counted, as in the 2s bands of N, O and F, is left out, so its count can be short.", "r²SCAN puts Gd's filled 4f states about 3 eV too high, and its empty ones too low.", "Energies are from the valence-band top, and states are counted down to −12 eV, or −17 for K 3p. A shell may have gaps between its marks, so its centre is a mean and needn't be a level. Weight in a distant band can pull a mark far out, and the centre too.", "The U lowers the filled states of the shell that it acts on and raises the empty ones, so these figures depend on its size.", "The shares of the highest filled and the lowest empty state are means over any states that are degenerate with them. Those within 0.3 eV can differ, since a flatter band nearby can outweigh that state.", "The rest of the states lies in shells that aren't named, such as most elements' outer s, or in no orbital, as between the atoms. Most metals' empty p shells aren't projected on, so their neighbours' counts and shares take in part of that weight.", "The d shell of Gd is wide enough to take in part of the neighbours' states, so its weight in the filled states can be too high.", "These states are calculated without spin–orbit coupling, which would split Gd 4f.", "The remaining notes are on the crystal's structure and ground state.", "In our tests on oxides, the gap in r²SCAN with a U missed measured ones by 0.5 eV on average, and was about as often too wide as too narrow.", "r²SCAN+U can choose the wrong magnetic order, or give one to a crystal that really has none."], "caution": "The crystal's structure or ground state is in some doubt; see the notes after the results.", "structure": {"cell": {"a": 3.515, "b": 12.112, "c": 9.333}, "sites": [["K", "4c", 0, 0.281, 0.25], ["Gd", "4a", 0, 0, 0], ["Ni", "4c", 0, 0.5551, 0.25], ["O", "4c", 0, 0.9649, 0.25], ["O", "8f", 0, 0.3865, 0.5603]], "relaxed_in": "r²SCAN+U (U = 2.4 eV on Ni)", "starting_structure": "a calculated one from the Open Quantum Materials Database"}, "values": {"filled_shells": {"K 3p": {"electrons_per_atom": 6.0, "centre_eV": -13.19, "lower_mark_eV": -13.4, "upper_mark_eV": -13.1}, "Gd 5d": {"electrons_per_atom": 1.3, "centre_eV": -2.79, "lower_mark_eV": -4.5, "upper_mark_eV": -1.1}, "Gd 4f": {"electrons_per_atom": 7.1, "centre_eV": -2.4, "lower_mark_eV": -2.8, "upper_mark_eV": -1.7}, "Ni 3d": {"electrons_per_atom": 8.2, "centre_eV": -3.6, "lower_mark_eV": -5.4, "upper_mark_eV": -0.9}, "O 2p": {"electrons_per_atom": 5.0, "centre_eV": -2.18, "lower_mark_eV": -4.3, "upper_mark_eV": -0.5}}, "shares_within_0.3_eV_of_the_valence_band_top_percent": {"O 2p": 69, "Ni 3d": 21, "Gd 4f": 6, "Gd 5d": 1, "the rest": 3}, "shares_within_0.3_eV_of_the_conduction_band_bottom_percent": {"Ni 3d": 83, "O 2p": 9, "Gd 5d": 2, "Gd 4f": 1, "the rest": 5}, "shares_of_the_highest_filled_state_percent": {"O 2p": 66, "Ni 3d": 25, "Gd 4f": 7, "the rest": 3}, "shares_of_the_lowest_empty_state_percent": {"Ni 3d": 84, "O 2p": 7, "Gd 5d": 3, "Gd 4f": 1, "the rest": 5}}, "ground_state": {"method": "r²SCAN+U", "program": "our DFT code", "energy_above_hull_meV_per_atom": 192, "magnetic_order": "antiferromagnetic"}, "notes_on_the_results": {"notes": ["The highest energy at which K 3p holds most of the states is −13.01 eV, and the next band begins 7.35 eV above that.", "The remaining notes are on the crystal's structure and ground state.", "In rougher runs, whose k-points may differ, another magnetic order lies only 0.3 meV per Gd or Ni atom above the one that is given, and has a gap in r²SCAN+U that is about 0.6 eV narrower.", "The electrons with a U may settle in several states, and this is the lowest that a search found in this cell."]}, "run_times": {"this_property": ["Our DFT code, r²SCAN+U single point with density of states (24 atoms, 48 k-points, 432-point k-mesh for the density of states, spin-polarised): 63 s on 16 vCPUs (AMD EPYC)."]}}